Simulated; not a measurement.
{"formula": "Li2ZnAt4", "space_group": "I-42m", "property": "effective masses", "method": {"name": "r²SCAN+rVV10 without spin–orbit coupling or phonons, as the bare bands' conductivity masses, averaged over each edge's carriers at 300 K", "program": "The DFT code and BoltzTraP2 26.3.1", "known_error": "Without spin–orbit coupling, masses in compounds of Tl, Pb, Bi, Po or At can be far off, and in our tests on two lead chalcogenides were about four times the measured ones or more."}, "notes": ["A carrier's mass is the harmonic mean over directions.", "The distance to the next band is the least at one k-point, among the states within 0.1 eV of the edge.", "Spin–orbit coupling on its heavy atoms can change the masses markedly.", "The remaining notes are on the crystal's structure and ground state.", "Nearly all the compounds of At from which the hull is built are copies of like elements' compounds, so a missing competing phase is likelier than usual.", "Spin–orbit coupling, left out unless a result names it, is strong in At. In our r²SCAN tests it raised four astatides' formation energies by 0.2 eV per At atom, lowered KAtF₄'s by as much, and narrowed the astatides' gaps by up to 0.9 eV.", "The gap in r²SCAN+rVV10 is typically 20 to 30% too narrow, by our tests.", "With spin–orbit coupling a gap in r²SCAN+rVV10 is usually too narrow, so it needn't be nearer the real one than the gap without."], "caution": "The crystal's structure or ground state is in some doubt; see the notes after the results.", "structure": {"cell": {"a": 6.479, "c": 12.403}, "sites": [["Li", "4d", 0, 0.5, 0.25], ["Zn", "2a", 0, 0, 0], ["At", "8i", 0.2514, 0.2514, 0.1163]], "relaxed_in": "r²SCAN+rVV10", "starting_structure": "a guess, made by putting other elements into another crystal's structure, with its cell estimated from like compounds, by learned potentials and a fit to DFT's volumes"}, "values": {"electron_mass_mₑ": 0.27, "electron_masses_by_direction_mₑ": {"in the ab plane": 0.25, "along c": 0.33}, "electron_density_of_states_mass_mₑ": 0.26, "effective_density_of_conduction_states_at_300_K_per_cm3": 3.4e+18, "conduction_bottom_at": "Γ", "distance_to_the_next_conduction_band_eV": 1.32, "hole_mass_mₑ": 1.3, "hole_masses_by_direction_mₑ": {"in the ab plane": 1.4, "along c": 1.3}, "hole_density_of_states_mass_mₑ": 2.7, "effective_density_of_valence_states_at_300_K_per_cm3": 1.1e+20, "valence_top_at": "Γ", "distance_to_the_next_valence_band_eV": 0.0}, "ground_state": {"method": "r²SCAN+rVV10", "program": "dft", "energy_above_hull_meV_per_atom": 14, "magnetic_order": "none"}, "notes_on_the_results": {"notes": ["The remaining notes are on the crystal's structure and ground state.", "Another structure of this formula, one built by analogy with a form of Li₂ZnI₄, in space group Pnma, lies 10 meV per atom below the crystal."]}, "run_times": {"this_property": ["r²SCAN+rVV10 single point with band energies (7 atoms, 32 k-points, bands at 27 k-points): 52 s on 4 vCPUs (Intel Xeon).", "r²SCAN+rVV10 single point with band energies, 5 runs (7 atoms, 32 k-points): from 23 s (bands at 122 k-points) to 82 s (bands at 320 k-points) on 16 vCPUs (Intel Xeon), summing to 3.8 min.", "BoltzTraP2, band interpolation and Boltzmann transport (7 atoms, 4 bands, 522 irreducible k-points): 9 s on 4 vCPUs (Intel Xeon).", "Together these used 65 vCPU-minutes."]}}